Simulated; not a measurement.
{"formula": "Ba3In2P4", "space_group": "C2/c", "property": "point defect", "of": {"defect": "Cr on In's site"}, "method": {"name": "HSE06 supercell at one k-point, with the atoms held where r²SCAN+rVV10 left them after a search in PBEsol, and corrected for its size", "program": "VASP 6.6.1, with our DFT code for the band gap and the permittivities, and pydefect 0.10.1 for the correction", "known_error": "Twelve levels of V to Ni in five semiconductors, none an oxide or halide, lay 0.2 eV too near the valence band on average and up to 0.75."}, "notes": ["Charges from +3 to −3 were calculated, in a supercell of 54 atoms whose images lie 10.9 Å apart. There, at one mean-value k-point, away from Γ, VASP relaxed 39 defect structures with PBEsol, and then, with r²SCAN+rVV10, the best at each charge that the defect held. A relaxation stops, often at its first step in the second functional, once it is predicted to gain under 4 meV more in the first or 8 meV in the second, and that gain is counted. One that runs out of steps may have up to 50 meV left. The size correction (after Kumagai and Oba) uses a static permittivity of 16 to 21 by axis.", "Where Cr has a partly filled d or f shell, its levels are less sure, since its structures and spins come from semilocal functionals, and a hybrid too can misplace such a shell.", "Only the nearest neighbours are listed, so longer bonds may be left out.", "The remaining notes are on the crystal's structure and ground state.", "The gap in r²SCAN+rVV10 is typically 20 to 30% too narrow, by our tests."], "caution": "The crystal's structure or ground state is in some doubt; see the notes after the results.", "structure": {"cell": {"a": 14.012, "b": 10.871, "c": 7.07, "beta": 90.14}, "sites": [["Ba", "4e", 0, 0.0989, 0.25], ["Ba", "8f", 0.1225, 0.3705, 0.5438], ["In", "8f", 0.2037, 0.1224, 0.9158], ["P", "8f", 0.1162, 0.3253, 0.027], ["P", "8f", 0.1581, 0.0854, 0.568]], "relaxed_in": "r²SCAN+rVV10", "starting_structure": "a calculated one from the Materials Project"}, "values": {"host_band_gap_eV": 1.82, "stable_charges": [1, 0, -1, -2], "transition_levels": [{"charges": "+1/0", "above_valence_band_eV": 0.4, "below_conduction_band_eV": 1.42}, {"charges": "0/-1", "above_valence_band_eV": 0.76, "below_conduction_band_eV": 1.06}, {"charges": "-1/-2", "above_valence_band_eV": 1.36, "below_conduction_band_eV": 0.46}]}, "ground_state": {"method": "r²SCAN+rVV10", "program": "our DFT code", "energy_above_hull_meV_per_atom": 0, "magnetic_order": "none"}, "notes_on_the_results": {"notes": ["VASP then ran HSE06 on seven of the defect's structures and on the perfect cell, with the atoms held. Those are the states that were stable in r²SCAN or might become so, with any other spin that lay lowest in PBEsol but that neither of the two could hold, and the hybrid hasn't tested any other charge. The valence-band top is the perfect cell's highest level, moved by r²SCAN's step from its k-point to the true top, and the gap of 1.8 eV is HSE06's by our DFT code.", "As the Fermi level rises through the gap, the defect's charge goes from +1 to 0, then −1, then −2. (+1/0) lies 0.40 eV above the valence-band top and 1.42 eV below the conduction-band bottom. (0/−1) lies 0.76 eV above the valence-band top and 1.06 eV below the conduction-band bottom. (−1/−2) lies 1.36 eV above the valence-band top and 0.46 eV below the conduction-band bottom.", "Counting from the valence-band top, the study from r²SCAN+rVV10's energies, in the same gap, has (+1/0) at 0.67 eV; (0/−1) at 0.96 eV; (−1/−2) at 1.31 eV.", "At a charge of +1, with two unpaired electrons and 83% of the atoms' spin on one Cr, it has 4 P at 2.30 to 2.36 Å, where In had 4 P at 2.57 to 2.64 Å. At a charge of 0, with three unpaired electrons and 88% of the atoms' spin on one Cr, it has 4 P at 2.37 to 2.51 Å, where In had 4 P at 2.57 to 2.64 Å. At a charge of −1, with four unpaired electrons and 93% of the atoms' spin on one Cr, it has 4 P at 2.45 to 2.64 Å, where In had 4 P at 2.57 to 2.64 Å. At a charge of −2, with five unpaired electrons and 91% of the atoms' spin on one Cr, it has 4 P at 2.52 to 2.71 Å, where In had 4 P at 2.57 to 2.64 Å.", "The remaining notes are on the crystal's structure and ground state.", "Learned potentials relaxed some other structures of this formula and put them higher, and DFT didn't calculate them, so one may still be lower."]}, "run_times": {"this_property": ["Our DFT code, r²SCAN single point (18 atoms, 24 k-points): 9 s on 4 vCPUs (AMD EPYC).", "Our DFT code, r²SCAN single point (18 atoms, 90 k-points): 9 s on 16 vCPUs (AMD EPYC).", "Our DFT code, r²SCAN single point with band energies, 3 runs (18 atoms, 24 k-points): from 9 s (bands at 15 k-points) to 17 s (bands at 58 k-points) on 16 vCPUs (AMD EPYC), summing to 36 s.", "Our DFT code, HSE06 single point with band energies (18 atoms, 30 k-points, bands at 3 k-points): 4.6 min on 32 vCPUs (AMD EPYC).", "Our DFT code, r²SCAN single point with band energies (18 atoms, 36 k-points, bands at 4 k-points): 23 s on 4 vCPUs (AMD EPYC).", "Our DFT code, r²SCAN DFPT Γ-point phonons, permittivity and Born charges with their ground state (18 atoms, 30 k-points, further k-points of its own for the field's response): 2.4 min on 16 vCPUs (AMD EPYC).", "pydefect, finite-size charge corrections, 46 runs: 2 to 3 s each on 4 vCPUs, summing to 1.7 min.", "Its runs, timed or not, include those on the perfect crystal, and the semilocal search for the defect's structures."]}}